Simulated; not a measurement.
{"formula": "La3AsSe6", "space_group": "Cmc2_1", "property": "Bader charges", "method": {"name": "r²SCAN+rVV10, with Bader's analysis of the density", "program": "our DFT code", "known_error": "In our tests on over 100 crystals, our DFT code's and VASP's mean charges of an element differed by 0.01 e in the median, and by about 0.3 e at most, in perchlorates, where our DFT code's match a calculation with all the electrons."}, "notes": ["Sites are numbered by element in the order of the structure's list, and are given only where an element's atoms differ by 0.05 e or more.", "A Bader charge is not an oxidation state: in a salt it's usually smaller, and in an alloy it also counts how the atoms share the space.", "Our own script averages the atoms' charges, and gives any maximum of the density on a bond between two like atoms of a non-metal or metalloid to those atoms.", "The remaining notes are on the crystal's structure and ground state.", "The gap in r²SCAN+rVV10 is typically 20 to 30% too narrow, by our tests."], "values": {"mean_charges_e": {"La": 1.86, "As": 0.61, "Se": -1.03}, "charges_of_unlike_sites_e": {"Se1": -1.1, "Se2": -0.94, "Se3": -1.21, "Se4": -0.86}, "mean_basin_volumes_Å3": {"La": 22.4, "As": 23.5, "Se": 35.2}}, "structure": {"cell": {"a": 11.46, "b": 14.2, "c": 7.429}, "sites": [["La", "4a", 0, 0.1032, 0], ["La", "8b", 0.1857, 0.3997, 0.0749], ["As", "4a", 0, 0.3184, 0.6404], ["Se", "4a", 0, 0.2779, 0.2288], ["Se", "4a", 0, 0.4749, 0.8048], ["Se", "8b", 0.1617, 0.0242, 0.2876], ["Se", "8b", 0.1635, 0.2428, 0.7862]], "relaxed_in": "r²SCAN+rVV10", "starting_structure": "a calculated one from the Alexandria database"}, "ground_state": {"method": "r²SCAN+rVV10", "program": "our DFT code", "energy_above_hull_meV_per_atom": 101, "magnetic_order": "none"}, "run_times": {"this_property": ["Our DFT code, r²SCAN+rVV10 single point with Bader charges (20 atoms, 72 k-points): 36 s on 16 vCPUs (AMD EPYC)."]}}